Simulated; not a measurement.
{"formula": "Y2MgIr3Ga4", "space_group": "P-4m2", "property": "Mössbauer parameters", "of": {"nucleus": "193Ir"}, "method": {"name": "r²SCAN", "program": "dft", "known_error": "These runs use's own PAW data, which differ from the ground state's."}, "notes": ["Spin–orbit coupling is left out, which can move the gradients at and beside Ir. In our tests it moved some heavy elements' by next to nothing, and Bi's in Bi₂Se₃ by over half."], "structure": {"cell": {"a": 4.019, "c": 11.317}, "sites": [["Y", "2g", 0, 0.5, 0.264], ["Mg", "1a", 0, 0, 0], ["Ir", "1b", 0.5, 0.5, 0], ["Ir", "2g", 0, 0.5, 0.6366], ["Ga", "1c", 0.5, 0.5, 0.5], ["Ga", "1d", 0, 0, 0.5], ["Ga", "2g", 0, 0.5, 0.8558]], "relaxed_in": "r²SCAN", "starting_structure": "a calculated one from the Alexandria database"}, "values": {"sites": {"Ir1": {"isomer_shift_mm_per_s": 0.26, "quadrupole_splitting_mm_per_s": -2.5, "Vzz_1e21_V_per_m2": -16.2, "asymmetry": 0, "Vzz_axis": "along c"}, "Ir2": {"isomer_shift_mm_per_s": 1.17, "quadrupole_splitting_mm_per_s": -2.15, "Vzz_1e21_V_per_m2": -13.9, "asymmetry": 0.1, "Vzz_axis": "along c (towards a neighbouring Ga)"}}, "mean_isomer_shift_mm_per_s": 0.87}, "ground_state": {"method": "r²SCAN", "program": "dft", "energy_above_hull_meV_per_atom": 91, "magnetic_order": "none"}, "notes_on_the_results": {"notes": ["The parameters are for atoms at rest. Velocities are for the γ ray of 73 keV. The splitting has the sign of eQVzz, for the ground level's tabulated quadrupole moment Q of +751 mb (Stone, IAEA, INDC(NDS)-0833, 2021). A site's number counts its element's sites in the structure's order.", "By Löwdin's projections in the DFT code, Ir1's d orbitals hold 8.26 electrons, and dxy + dx²−y² − (dxz + dyz)/2 − dz² is +0.09, with z along the axis of Vzz; Ir2's d orbitals hold 8.19 electrons, and dxy + dx²−y² − (dxz + dyz)/2 − dz² is +0.06, with z along the axis of Vzz. These counts move charge from anions to cations, so they compare only between sites with like neighbours, and to about 0.03 electron. A positive imbalance makes Vzz more positive, but uneven p orbitals, which aren't counted, often outweigh it.", "The isomer shift is against Ir metal, from the density at the nucleus by a straight line that is fitted to the measured shifts of 7 sites. So few sites make the known error itself unsure, and five of them are complex ions, which we calculated in salts of our own choice."]}, "run_times": {"this_property": ["r²SCAN single point with electric field gradients (10 atoms, 2,000 k-points): 2.5 min on 4 vCPUs (Intel Xeon).", "r²SCAN single point with electric field gradients on a coarser k-mesh as a check (10 atoms, 968 k-points): 47 s on 4 vCPUs (Intel Xeon).", "r²SCAN single point (10 atoms, 432 k-points): 42 s on 4 vCPUs (Intel Xeon).", "Together these used 16 vCPU-minutes."]}}